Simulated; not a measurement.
{"formula": "Sc4SbTe3", "space_group": "I4/mmm", "property": "electron–phonon coupling and superconductivity", "method": {"name": "Harmonic phonons and their coupling to the electrons by linear response in PBEsol, with spin–orbit coupling, and then the isotropic Eliashberg equations, with an assumed μ* of 0.13, the conventional value (arXiv:cond-mat/9604124), which we take at the phonons' root mean square energy", "program": "dft", "known_error": "In our tests on 11 heavy superconductors it gave 0.4 to 3.4 times the measured transition temperatures, and typically 0.8 times."}, "notes": ["The mesh of phonons stands for a supercell 16 Å wide. The electrons' smearing of 0.4 eV, with which the phonons were calculated, can hide a weak charge-density wave. For the sums over the Fermi surface, the phonons and their coupling were interpolated onto a much denser mesh.", "Spin fluctuations are left out, and if they are strong here they would lower the transition, or remove it.", "Our own script gets the gap at 0 K, which is Δ and not 2Δ, from the isotropic transition by Mitrović's fit, the coherence length from that gap, and the penetration depth from λ and the plasma energy, as means over directions for a crystal without defects.", "It's in PBEsol since we don't run r²SCAN's linear response with spin–orbit coupling."], "caution": "Some of these results are doubtful; see the notes after them.", "values": {"electron_phonon_coupling_lambda": 0.5, "lambda_by_the_element_that_moves": {"Sc": 0.25, "Sb": 0.05, "Te": 0.2}, "three_lowest_branches_share_of_lambda_percent": 21, "most_strongly_coupled_share_of_the_zone_that_gives_half_of_lambda_percent": 44, "superconducting_temperature_K": 0.88, "superconducting_temperature_at_other_mu_star_K": {"0.10": 1.5, "0.16": 0.45}, "superconducting_temperature_anisotropic_K": 1.1, "superconducting_temperature_by_mcmillans_formula_K": 1.1, "superconducting_temperature_by_allen_and_dynes_formula_K": 1.1, "superconducting_gap_meV": 0.13, "gap_spread_percent": 72, "london_penetration_depth_nm": 57, "coherence_length_nm": 550, "sommerfeld_coefficient_with_phonon_enhancement_mJ_per_K2_per_mol_of_formula_units": 17, "states_of_both_spins_at_fermi_level_per_eV_per_atom": 0.61, "plasma_energy_eV": 4.2, "root_mean_square_fermi_speed_1e6_m_per_s": 0.52, "coupling_weighted_logarithmic_mean_phonon_energy_meV": 12, "coupling_weighted_root_mean_square_phonon_energy_meV": 16, "lambda_times_mean_square_phonon_energy_meV2": 130, "phonon_energy_below_which_half_of_lambda_lies_meV": 13, "highest_phonon_energy_meV": 28}, "structure": {"cell": {"a": 5.857, "c": 11.736}, "sites": [["Sc", "4c", 0, 0.5, 0], ["Sc", "4e", 0, 0, 0.2422], ["Sb", "2a", 0, 0, 0], ["Te", "2b", 0, 0, 0.5], ["Te", "4d", 0, 0.5, 0.25]], "relaxed_in": "r²SCAN+rVV10", "starting_structure": "a calculated one from the Alexandria database"}, "ground_state": {"method": "r²SCAN+rVV10", "program": "dft", "energy_above_hull_meV_per_atom": 50, "magnetic_order": "none"}, "notes_on_the_results": {"notes": ["The values aren't for the structure given, but for the one to which it relaxes again in PBEsol without dispersion forces or spin–orbit coupling, where its volume is 2.9% smaller.", "The anisotropic transition temperature is from equations that let the gap vary over the Fermi surface, and follow the density of states away from the Fermi level. At a quarter of that temperature, the middle 90% of the states at the Fermi level have gaps of 0.10 to 0.22 meV, a spread of 72% of their mean.", "With an eighth of the points on the mesh for the Fermi surface, λ comes out within 1%, and the transition within 0.1 K. The density of states on the mesh for the Fermi surface is 5% above the converged one, so λ is probably about as much too high. The figure that is given for the states at the Fermi level is the converged one, and not the mesh's. There were 2 runs, in which the phonons' mesh, the k-points and the Fermi surface's mesh stood for supercells of the following widths. At 12, 35 and 93 Å, the softest phonons depended much on their interpolation, and λ was 0.50. The run at 16, 33 and 98 Å gave this result. At q = (0.5, 0, 0.5) in the reciprocal axes of the cell that is given, where a distortion would double the primitive cell, the phonons are merely interpolated, so an instability there could be missed."]}, "run_times": {"this_property": ["PBEsol single point, 2 runs (8 atoms): 4 s (75 k-points) and 7 s (432 k-points) on 4 vCPUs.", "PBEsol relaxation (8 atoms, 200 k-points, 5 steps): 8 s on 4 vCPUs (AMD EPYC 9R45).", "PBEsol+SOC DFPT electron–phonon coupling with its ground state, Boltzmann resistivity and Eliashberg equations, 2 runs (8 atoms): 1.8 h (128 k-points, 16-point q-mesh, 3,456-point fine k- and q-mesh) and 2.4 h (243 k-points, 9-point q-mesh, 4,608-point fine k- and q-mesh) on 60 vCPUs (AMD EPYC).", "Together these used 251 vCPU-hours."]}}